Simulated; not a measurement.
{"formula": "InBi", "space_group": "Immm", "property": "electric field gradients and quadrupole couplings", "method": {"name": "r²SCAN+rVV10", "program": "dft", "known_error": "In our tests on 74 crystals, 83 quadrupole couplings of various elements lay typically 10% from the measured ones, and within 25% four times in five, though small ones can be far off."}, "notes": ["The gradients are for atoms at rest. Vzz is the tensor's principal value of largest size. A coupling is the size of eQVzz/h, for the isotope's tabulated quadrupole moment Q (Stone, IAEA, INDC(NDS)-0833, 2021, and for Bi arXiv:2503.19488). The gradients are calculated with harder PAW data than usual, which can change the gradients at elements other than Bi by about a tenth.", "Spin–orbit coupling is left out, which can move the gradients at and beside In and Bi. In our tests it moved some heavy elements' by next to nothing, and Bi's in Bi₂Se₃ by over half."], "caution": "Some of these results are doubtful; see the notes after them.", "structure": {"cell": {"a": 3.355, "b": 5.623, "c": 6.215}, "sites": [["In", "2a", 0, 0, 0], ["Bi", "2c", 0.5, 0.5, 0]], "relaxed_in": "r²SCAN+rVV10", "starting_structure": "a calculated one from the Alexandria database"}, "values": {"sites": {"In": {"Vzz_1e21_V_per_m2": -5.27, "asymmetry": 0.55, "isotope": "115In", "quadrupole_coupling_size_MHz": 98.3, "highest_NQR_line_MHz": 16.0}, "Bi": {"Vzz_1e21_V_per_m2": 29.4, "asymmetry": 0.84, "Vzz_axis": "along a (towards a neighbouring Bi)", "isotope": "209Bi", "quadrupole_coupling_size_MHz": 300, "highest_NQR_line_MHz": 47.0}}}, "ground_state": {"method": "r²SCAN+rVV10", "program": "dft", "energy_above_hull_meV_per_atom": 35, "magnetic_order": "none"}, "notes_on_the_results": {"notes": ["By Löwdin's projections, Bi's p orbital along the axis of Vzz holds 0.97 electrons, and the two across it 1.08 each on average. These counts move charge from anions to cations, so they compare only between sites with like neighbours, and to about 0.03 electron. In our tests an imbalance of under 0.2 electron followed the gradient poorly.", "At In, a coarser mesh of k-points may change the gradient by up to a quarter, or by 0.04 × 10²¹ V/m² where it is small.", "Where the asymmetry is near 1, Vzz's sign and axis say little.", "The remaining notes are on the crystal's structure and ground state.", "The crystal lies 35 meV per atom above another structure of this formula, one from the Materials Project in space group F-43m.", "Another structure of this formula, a measured one (COD 9008957) in space group P4/nmm, lies 22 meV per atom below the crystal."]}, "run_times": {"this_property": ["r²SCAN+rVV10 single point with electric field gradients, 2 runs (2 atoms, 800 eV cutoff): 21 s (7,776 k-points) and 42 s (20,736 k-points) on 16 vCPUs (AMD EPYC).", "r²SCAN+rVV10 single point (2 atoms, 3,600 k-points): 19 s on 4 vCPUs (AMD EPYC).", "Together these used 18 vCPU-minutes."]}}